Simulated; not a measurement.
{"formula": "KHgScF6", "space_group": "P-31c", "property": "relaxed structure and formation energy", "method": {"name": "r²SCAN", "program": "dft", "known_error": "On oxides and halides in our tests, it missed measured formation enthalpies by 0.07 eV per atom and volumes by 1% on average. Its competing phases and elements may have used any of our builds. Put on one zero, their energies agreed within 0.13 meV per atom in nine of ten, but about one magnetic run in fifty ended in another state."}, "notes": ["A learned potential took the relaxation's first steps, and DFT finished it. No distortion of lower symmetry was looked for, except any that an order of spins or orbitals brings, so the crystal may be unstable against one.", "The values with spin–orbit coupling rest on a further run, with no atom moved. All the others leave it out.", "The hull is built from a list of measured and predicted phases of these elements, in the same method. Most of those were relaxed by a learned potential and then loosely by DFT, which in a few left the potential's cell as it was.", "In our tests the cohesive energies of 22 transition metals missed by 0.4 eV per atom on average, and a compound carries its elements' errors in proportion.", "Our list of phases has no other structure of this formula, so none was compared.", "The gap of a halide in r²SCAN is typically 25 to 35% too narrow, by our tests.", "With spin–orbit coupling a gap in r²SCAN is usually too narrow, so it needn't be nearer the real one than the gap without."], "structure": {"cell": {"a": 5.888, "c": 10.543}, "sites": [["K", "2b", 0, 0, 0], ["Hg", "2c", "1/3", "2/3", 0.25], ["Sc", "2d", "2/3", "1/3", 0.25], ["F", "12i", 0.0361, 0.3897, 0.6446]], "relaxed_in": "r²SCAN", "before_relaxation": {"source": "a calculated one from the Alexandria database", "space_group": "P-31c", "cell": {"a": 5.979, "c": 10.634}, "sites": [["K", "2b", 0, 0, 0], ["Hg", "2c", "1/3", "2/3", 0.25], ["Sc", "2d", "2/3", "1/3", 0.25], ["F", "12i", 0.0375, 0.3915, 0.6442]]}}, "values": {"formation_energy_eV_per_atom": -3.085, "energy_above_hull_meV_per_atom": 54, "cohesive_energy_eV_per_atom": 4.26, "band_gap_eV": 3.98, "gap_is_direct": true, "least_direct_gap_eV": 3.98, "density_g_per_cm3": 4.18, "volume_Å3_per_atom": 17.59, "magnetic_order": "none", "formation_energy_with_spin_orbit_eV_per_atom": -3.078, "band_gap_with_spin_orbit_eV": 3.83, "least_direct_gap_with_spin_orbit_eV": 3.83, "dimensions_of_bonding": 3, "is_polar": false, "nearest_neighbours_Å": {"Sc–F": 2.03, "Hg–F": 2.31, "K–F": 2.67}, "neighbours": {"K": "6 F at 2.67 Å [KF₆ octahedron]", "Hg": "6 F at 2.31 Å [HgF₆ octahedron, angles 71 to 99°]", "Sc": "6 F at 2.03 Å [ScF₆ octahedron, angles 83 to 93°]", "F": "1 Sc at 2.03 Å, 1 Hg at 2.31 Å (Sc–F–Hg 103°) and 1 K at 2.67 Å"}, "shortest_distances_of_other_pairs_Å": {"Hg–Sc": 3.4}, "lowest_mixture_of_other_formulas": [{"formula": "KSc2F7", "space_group": "Cmmm", "share_of_atoms": 0.37, "formation_energy_eV_per_atom": -4.063, "structure_is_from": "the Materials Project"}, {"formula": "HgF2", "space_group": "Fm-3m", "share_of_atoms": 0.333, "formation_energy_eV_per_atom": -1.614, "structure_is_from": "the Materials Project"}, {"formula": "K2ScF5", "space_group": "C2/m", "share_of_atoms": 0.296, "formation_energy_eV_per_atom": -3.699, "structure_is_by_analogy": true}], "energy_above_that_mixture_meV_per_atom": 54}, "notes_on_the_results": {"notes": ["Through its 6 F, Hg shares edges with 3 Sc. Through its 6 F, Sc shares edges with 3 Hg. That count leaves out K.", "The formation energy is relative to bcc K, solid Hg, hcp Sc (ferromagnetic in r²SCAN, unlike the real metal; the moments lower that metal by about 40 meV per Sc atom) and F₂ molecules.", "No moments survive from a start with parallel spins.", "The band gap is direct, at Γ."]}, "run_times": {"relaxation_and_ground_state": ["The learned potential PET-MAD, first guess at the structure, which DFT may not use (18 atoms): 19 s on 4 vCPUs (AMD EPYC).", "r²SCAN single point, 3 runs (18 atoms): from 13 s (32 k-points) to 29 s (150 k-points) on 4 vCPUs (Intel Xeon), summing to 67 s.", "r²SCAN relaxation (18 atoms, 48 k-points, 6 steps): 10 s on 16 vCPUs (Intel Xeon).", "r²SCAN single point with band energies (18 atoms, 48 k-points, bands at 38 k-points): 8 s on 16 vCPUs (Intel Xeon).", "r²SCAN single point with band energies (18 atoms, 48 k-points, bands at 3 k-points): 15 s on 4 vCPUs (Intel Xeon).", "r²SCAN+SOC single point with band energies, 2 runs (18 atoms, 32 k-points): 10 s (bands at 6 k-points) and 18 s (with a search for the band edges over many further k-points) on 16 vCPUs (Intel Xeon).", "Together these used 19 vCPU-minutes."]}}